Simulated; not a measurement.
{"formula": "NaCa2SbCl8", "space_group": "P2/m", "property": "Bader charges", "method": {"name": "r²SCAN+rVV10, with Bader's analysis of the density", "program": "our DFT code", "known_error": "In our tests on over 100 crystals, our DFT code's and VASP's mean charges of an element differed by 0.01 e in the median, and by about 0.3 e at most, in perchlorates, where our DFT code's match a calculation with all the electrons."}, "notes": ["Sites are numbered by element in the order of the structure's list, and are given only where an element's atoms differ by 0.05 e or more.", "A Bader charge is not an oxidation state: in a salt it's usually smaller, and in an alloy it also counts how the atoms share the space.", "Our own script averages the atoms' charges, and gives any maximum of the density on a bond between two like atoms of a non-metal or metalloid to those atoms.", "The values leave out spin–orbit coupling.", "The remaining notes are on the crystal's structure and ground state.", "The gap of a halide in r²SCAN+rVV10 is typically 25 to 35% too narrow, by our tests.", "With spin–orbit coupling a gap in r²SCAN+rVV10 is usually too narrow, so it needn't be nearer the real one than the gap without."], "structure": {"cell": {"a": 6.12, "b": 8.231, "c": 6.445, "beta": 90.32}, "sites": [["Na", "1a", 0, 0, 0], ["Ca", "2l", 0.5, 0.2414, 0.5], ["Sb", "1b", 0, 0.5, 0], ["Cl", "2m", 0.2623, 0, 0.3396], ["Cl", "2n", 0.2547, 0.5, 0.3431], ["Cl", "4o", 0.24, 0.2625, 0.8446]], "relaxed_in": "r²SCAN+rVV10", "starting_structure": "a calculated one from the Alexandria database"}, "values": {"mean_charges_e": {"Na": 0.89, "Ca": 1.6, "Sb": 1.74, "Cl": -0.73}, "charges_of_unlike_sites_e": {"Cl1": -0.8, "Cl2": -0.71, "Cl3": -0.7}, "mean_basin_volumes_Å3": {"Na": 9.2, "Ca": 13.3, "Sb": 18.6, "Cl": 33.6}}, "ground_state": {"method": "r²SCAN+rVV10", "program": "our DFT code", "energy_above_hull_meV_per_atom": 42, "magnetic_order": "none"}, "run_times": {"this_property": ["Our DFT code, r²SCAN+rVV10 single point with Bader charges (12 atoms, 108 k-points): 13 s on 16 vCPUs (Intel Xeon)."]}}